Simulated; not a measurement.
{"fragment": "CH3", "formula": "CH3", "covered_by": "iPr-amd*, 2 in the cell, or 1.2 a nm²", "abbreviations": {"iPr-amd": "N,N'-diisopropylacetamidinate, C8H17N2"}, "face": "NiAl(110)", "about": "Part of a network of reactions for the thermal atomic layer deposition of NiAl on itself. The slab was cut from the crystal at rev-vdW-DF2's lattice (a = 2.881 Å), and is 6.2 Å thick, with its lowest 50% of atoms held and Al and Ni outermost. In rev-vdW-DF2 it had the lowest surface energy of 8 endings of 5 low-index faces that aren't polar, each in its smallest cell, at chemical potentials midway between those of the film's equilibria with its two neighbouring solids. In rev-vdW-DF2's tests of this slab with Cl, CO and an adatom, a finer k-mesh than the energies' moved an energy of adsorption by up to 0.02 eV (1.2%), a wider cell (where the site was the same) by 0.01 eV (1.1%), and more held layers by 0.04 eV (2.9%), where the percentages are of those energies' mean size.", "method": "Plane-wave PAW DFT in our DFT code. rev-vdW-DF2 made the structures and vibrations, from starts that learned potentials proposed, and r²SCAN+rVV10, optB88-vdW and RPBE are single points on those structures. optB88-vdW is close kin to rev-vdW-DF2, so their agreement shows little. RPBE has no dispersion, so it binds large fragments too weakly, to the slab and to each other. A star marks what is adsorbed. Energies are electronic, with no zero-point energy unless they say so. PET-MAD ran with D3 dispersion. The slab is Al56Ni56, with its lowest 56 atoms held, in a cell of 1.64 nm² by 25 Å, with a dipole correction. Its k-mesh is 2×2 shifted for structures and 3×3 for energies, which are extrapolated from a Gaussian smearing of 0.2 eV. Each energy had a search for lower electronic states. rev-vdW-DF2's also tested for a magnet, and the other methods have spin only where it found one. In a bond or a structure the slab's atoms are marked (s) and the layer's (l), and z is from the slab's highest atom under the layer alone. Atoms count as bonded within 1.22 times the sum of their covalent radii plus 0.1 Å, and hollows of different stacking aren't told apart. Wavenumbers are with the slab held still, so by the reduced mass the stretch of a bond to one of its atoms is too low, by up to about half where that atom is much the lighter. The layer is held still too, so the stretch of a heavy atom's bond to one of its light atoms can be several times too low. The layer's copies are spectators, and whatever the equation names is added to them. Every structure has that same count, which stay whole on the slab but are arranged anew, and its energy is taken against the layer alone, as its own search arranged it, which needn't be the lowest way. What is added can squeeze the spectators into the rest of a small cell, which can cost more than on a wide face at this coverage. Only a metal atom that is added, bare or in a complex, may bond to spectators, and not if one of its ligands is their like. Any other bond to one counts as another species, and so as another step. Whether such a layer would form, or last at a process's temperature, isn't tested here.", "the_layer_alone_in_rev-vdW-DF2": {"copies_by_their_bonds": {"N to 1 Al (×2)": 2}}, "known_errors": ["Against 9 binding energies of H, O and small molecules on Ru, Rh and Ir, derived from measurements, the mean absolute error was 0.33 eV (29% of the mean size) in rev-vdW-DF2, 0.49 (43%) in r²SCAN+rVV10, 0.33 (29%) in optB88-vdW and 0.29 (25%) in RPBE. In rev-vdW-DF2, all of them were too strong. RPBE's error is mostly that of NH₃ and two alkanes, which it binds too weakly or not at all. In rev-vdW-DF2, 7 differences between them of over 0.2 eV (0.61 on average) were 25% off, and 100% had the right sign. So rev-vdW-DF2 missed our pass mark (0.2 eV and 25%, with differences under 50% off and 85% right in sign). Trends between faces are barely tested. No measured case had a halogen, a precursor or a large ligand, or was on Mo or a compound.", "That check is of clean faces. Among spectators only two values were checked, water's binding among O on Ru and CO's barrier to burning among O on Rh (with 0.44 of a layer, against the measured 0.5), and the mean absolute error was 0.18 eV (20% of the mean size) in rev-vdW-DF2, 0.33 (37%) in r²SCAN+rVV10, 0.18 (21%) in optB88-vdW and 0.27 (30%) in RPBE. These are too few for a pass.", "A lower arrangement may exist. A fragment that is no step's reactant has seldom had such a start.", "Of 161 random states and tops on covered faces, a search twice as long from another seed found one lower by over 0.1 eV for 29 (18%), by 1.12 eV at most, and only a higher one for 25. It found one for 1 of the 2 that had none.", "In 14 random cases with no spin in the narrower cells, VASP's r²SCAN+rVV10 gave the saddles' heights over their two ends within 0.008 eV of this program's on average (1.0% of their mean size), and 0.04 eV at worst."], "search": "The learned potential PET-MAD relaxed 70 starts, and then 32 changes to the lowest. Some were set aside, as a spectator broke up (12 starts). Another learned potential relaxed the lowest again. DFT relaxed 4 of the proposed structures.", "reaction": "CH3(g) → CH3*", "its_energy_eV": {"covered": {"rev-vdW-DF2": -1.59, "r²SCAN+rVV10": -1.56, "optB88-vdW": -1.52, "RPBE": -0.96, "range": "0.63 eV, 45% of their mean size (0.07 eV without RPBE)", "signs": "agree"}, "clean": {"rev-vdW-DF2": -1.69, "r²SCAN+rVV10": -1.69, "optB88-vdW": -1.59, "RPBE": -1.12}}, "rise_from_the_clean_face_eV": {"rev-vdW-DF2": 0.09, "r²SCAN+rVV10": 0.13, "optB88-vdW": 0.07, "RPBE": 0.16, "range": "0.09 eV, 80% of their mean size (0.06 eV without RPBE)", "signs": "agree"}, "in_rev-vdW-DF2": {"bonded": "C to 1 Al and 2 Ni", "bonded_on_the_clean_face": "C to 1 Al and 2 Ni", "bonds_to_the_slab_Å": {"C1–Al(s)": [2.2], "C1–Ni(s)": [2.26, 2.26]}, "own_bonds_Å": {"C1–H2": 1.11, "C1–H3": 1.11, "C1–H4": 1.11}, "bader_charge_e": -0.59, "bader_charges_e": {"C1": -0.65, "H2": 0.01, "H3": 0.02, "H4": 0.02}, "work_function_eV": {"the_layer_alone": 3.48, "with_it": 3.38}, "wavenumbers_cm-1": "165 215 314 393 508 534 1161 1321 1349 2787 2830 2916", "to_the_nearest_spectators_Å": ["H2–H(l) 2.20", "H4–H(l) 3.12"], "structure_Å": "C1 0.00 0.00 1.31; H2 0.54 -0.77 1.91; H3 0.40 0.98 1.66; H4 -1.06 -0.05 1.65; Al(s) 0.87 -1.22 -0.29; Ni(s) 0.76 1.30 -0.36; Ni(s) -1.48 -0.27 -0.36; H(l) 1.31 -2.53 2.97; H(l) -2.22 -2.26 3.53"}, "notes": ["Some of the clean face's values are from a cell of another width."], "run_times": ["a search for a fragment's layers with the learned potential PET-MAD (274 atoms): 4,321 s on 16 vCPUs (AMD EPYC).", "anneals by molecular dynamics, and relaxations with a learned potential, and not DFT (166 atoms): 145 s on one shared H100.", "relaxations with a learned potential, and not DFT, 2 runs (166 to 170 atoms): 2 to 3 s each on one shared H100.", "rev-vdW-DF2 relaxation of a slab in our DFT code, 8 runs (166 to 170 atoms): 145 to 1,444 s each on 16 vCPUs (AMD EPYC, Intel Xeon).", "rev-vdW-DF2 single point on a slab in our DFT code, with a search for lower electronic states, 5 runs (166 to 170 atoms): 44 to 1,193 s each on 16 vCPUs (AMD EPYC, Intel Xeon).", "a search for a fragment's poses with the learned potential PET-MAD (116 atoms): 153 s on 16 vCPUs (AMD EPYC).", "a search for a fragment's poses among spectators with the learned potential PET-MAD (170 atoms): 696 s on 16 vCPUs (Intel Xeon).", "r²SCAN+rVV10 single point on a slab in our DFT code, with a search for lower electronic states, 2 runs (166 to 170 atoms): 409 to 416 s each on 16 vCPUs (Intel Xeon).", "optB88-vdW single point on a slab in our DFT code, with a search for lower electronic states, 2 runs (166 to 170 atoms): 57 to 82 s each on 16 vCPUs (AMD EPYC).", "RPBE single point on a slab in our DFT code, with a search for lower electronic states, 2 runs (166 to 170 atoms): 63 to 125 s each on 16 vCPUs (AMD EPYC, Intel Xeon).", "rev-vdW-DF2 force constants of an adsorbate by finite differences in our DFT code (170 atoms): 738 s on 16 vCPUs (AMD EPYC)."]}